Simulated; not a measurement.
{"series": "adsorption of a growth species, as the reaction changes (crystal: Si; face: (001)-2×1; cover: none; top layers: with its top layer of Ge)", "what_changes": "the reaction", "about": "These values are gathered from the members' own records, and the series may have further members that aren't given here. A pair of members is compared in the methods that have both. The methods disagree on it if two put it in opposite orders, each by more than any stated margin, and it's otherwise too close to tell if one is within that margin. Signs are counted likewise. A percentage is null where the mean size is within the margin. Agreement between methods doesn't show that they're right.", "quantities": [{"quantity": "the adsorption energy, in eV", "methods_and_checks": ["Plane-wave PAW DFT on slabs in the DFT code, with no zero-point terms. A learned potential proposed the structures, r²SCAN+rVV10 converged them, and any other method is a single point on those. This sort of step hasn't been checked against measurements. Where 17 of our saddles' energies from the gas were set against experiments, mostly for small molecules on silicon and metals, r²SCAN+rVV10 was off by 0.38 eV on average (70% of their mean size), and too low in 16. On the same structures the error was 0.30 eV (55%) in rev-vdW-DF2, 0.28 eV (51%) in RPBE. RPBE has no dispersion term, so can put a state that dispersion binds, as it does a large adsorbed molecule, far too high. The methods' agreement is therefore also counted without it."], "members": [{"member": "As₂(g) → As₂*", "r²SCAN+rVV10": -3.03, "HSE06-D3(BJ)": -3.15, "rev-vdW-DF2": -2.48, "RPBE": -1.82}, {"member": "As₄(g) → As₄*", "r²SCAN+rVV10": -1.36, "HSE06-D3(BJ)": -1.75, "rev-vdW-DF2": -1.24, "RPBE": -0.2}, {"member": "GaCl(g) → GaCl*", "r²SCAN+rVV10": -1.51, "HSE06-D3(BJ)": -1.47, "rev-vdW-DF2": -1.1, "RPBE": -0.53}, {"member": "P₂(g) → P₂*", "r²SCAN+rVV10": -2.55, "HSE06-D3(BJ)": -2.61, "rev-vdW-DF2": -2.05, "RPBE": -1.45}, {"member": "Sb₂(g) → Sb₂*", "r²SCAN+rVV10": -3.69, "HSE06-D3(BJ)": -3.91, "rev-vdW-DF2": -3.07, "RPBE": -2.34}], "agreement": {"margin": 0.03, "all methods but RPBE": {"on_each_member's_sign": {"agree": 5, "disagree": 0}, "on_each_pair's_order": {"agree": 9, "disagree": 1}}, "all methods": {"on_each_member's_sign": {"agree": 5, "disagree": 0}, "on_each_pair's_order": {"agree": 9, "disagree": 1}}, "HSE06-D3(BJ) against r²SCAN+rVV10": {"on_each_member's_sign": {"agree": 5, "disagree": 0}, "on_each_pair's_order": {"agree": 9, "disagree": 1}, "mean_difference": -0.15, "mean_absolute_difference_as_percent_of_the_mean_size": 6.8, "mean_absolute_difference_in_changes_between_members_as_percent_of_their_mean_size": 16.5}, "rev-vdW-DF2 against r²SCAN+rVV10": {"on_each_member's_sign": {"agree": 5, "disagree": 0}, "on_each_pair's_order": {"agree": 9, "disagree": 1}, "mean_difference": 0.44, "mean_absolute_difference_as_percent_of_the_mean_size": 18.1, "mean_absolute_difference_in_changes_between_members_as_percent_of_their_mean_size": 18.4}, "RPBE against r²SCAN+rVV10": {"on_each_member's_sign": {"agree": 5, "disagree": 0}, "on_each_pair's_order": {"agree": 10, "disagree": 0}, "mean_difference": 1.16, "mean_absolute_difference_as_percent_of_the_mean_size": 47.8, "mean_absolute_difference_in_changes_between_members_as_percent_of_their_mean_size": 13.8}}}]}